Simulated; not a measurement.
{"formula": "Sr2SiS4", "space_group": "P2_1/m", "property": "band gap under pressure", "method": {"name": "r²SCAN, from cells of slightly less and more volume with the shape and atoms relaxed, at 0 K", "program": "dft", "known_error": "In our tests of r²SCAN on nine mostly stiff crystals without moments, the gap's dE/d ln V was on average 1.0 eV from the measured one and its dE/dP 7 meV per GPa, though a soft crystal's error per GPa can be many times that."}, "notes": ["The remaining notes are on the crystal's structure and ground state.", "The gap in r²SCAN is typically 20 to 30% too narrow, by our tests."], "caution": "Some of these results are doubtful; see the notes after them.", "values": {"gap_slope_with_pressure_meV_per_GPa": null, "gap_slope_with_log_volume_eV": null, "least_direct_gap_slope_with_log_volume_eV": 2.62, "hydrostatic_bulk_modulus_GPa": 38.0}, "structure": {"cell": {"a": 6.605, "b": 6.658, "c": 8.256, "beta": 108.23}, "sites": [["Sr", "2e", 0.2163, 0.25, 0.0485], ["Sr", "2e", 0.2749, 0.25, 0.5706], ["Si", "2e", 0.7787, 0.25, 0.2031], ["S", "2e", 0.583, 0.25, 0.3647], ["S", "2e", 0.6129, 0.25, 0.938], ["S", "4f", 0.0103, 0.5016, 0.7373]], "relaxed_in": "r²SCAN", "starting_structure": "a calculated one from the Materials Project"}, "ground_state": {"method": "r²SCAN", "program": "dft", "energy_above_hull_meV_per_atom": 0, "band_gap_eV": 3.4, "magnetic_order": "none"}, "notes_on_the_results": {"notes": ["With 2% less and more volume (steps of 0.02 in ln V), and the shape and atoms relaxed, the pressure changes by +0.80 and −0.72 GPa, which is a bulk modulus of 38.0 GPa. Each 1% of volume changes a by 0.35%, b by 0.38% and c by 0.22%, and the angles too.", "The r²SCAN gap changes by −18 meV when squeezed and by +9 meV when stretched. Those make no single slope. The squeezed side alone gives a dE/d ln V of 0.88 eV and the stretched side 0.44, and neither counts as a result.", "The least direct gap changes by −55 meV when squeezed and by +50 meV when stretched, so its dE/d ln V is 2.62 eV and its dE/dP is −69.0 meV per GPa.", "The remaining notes are on the crystal's structure and ground state.", "Learned potentials relaxed some other structures of this formula and put them higher, and DFT didn't calculate them, so one may still be lower."]}, "run_times": {"this_property": ["r²SCAN relaxation in a fixed cell, 9 runs (14 atoms, 120 k-points): from 7 s (1 step) to 39 s (6 steps) on 16 vCPUs, summing to 3.2 min.", "r²SCAN single point with band energies, 3 runs (14 atoms, bands at 50 k-points): from 4 s (30 k-points) to 6 s (24 k-points) on 16 vCPUs (AMD EPYC), summing to 16 s.", "Together these used 56 vCPU-minutes."]}}